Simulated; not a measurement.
{"formula": "Ag2AuSb", "space_group": "P4/mmm", "property": "optical response and colour of a metal", "method": {"name": "r²SCAN", "program": "dft", "known_error": "In our tests on 21 metals, its reflectance near 633 nm missed the measured one by 4 percentage points in the median, but by 19 to 28 in copper, TiN and AuAl₂, and in an earlier test by 38 in VN."}, "notes": ["The spectrum is that of independent particles, without local fields or spin–orbit coupling. The free electrons' damping isn't calculated, but taken as 0.1 eV. The transitions between bands are smeared by 0.1 eV, and their lifetimes, which would smooth peaks and dips, are left out.", "A reflectance is a flat surface's at normal incidence, and the colour is that of its mirror reflection in daylight. They and ε are means over polarisations. The film is free-standing and has that mean ε, and the sunlight is AM1.5G. The sphere is far smaller than the wavelength, and a value for a range is a mean over photon energy.", "r²SCAN puts the filled d bands of Ag and Au too high, so any transitions from them begin too low, in a true metal by some tenths of an eV.", "The lowest plasmon is taken as the first energy at which ε₁ rises through zero with an ε₂ under 2, or under 5 if that zero is sharp. The strongest peak of energy loss can lie far higher. Over 8 eV ε₁ often grazes zero, so the plasmon can be many eV wide, and another zero could have counted. Its energy hasn't been tested against measurement."], "structure": {"cell": {"a": 4.209, "c": 4.361}, "sites": [["Ag", "2e", 0, 0.5, 0.5], ["Au", "1a", 0, 0, 0], ["Sb", "1c", 0.5, 0.5, 0]], "relaxed_in": "r²SCAN", "starting_structure": "a calculated one from the Alexandria database"}, "values": {"unscreened_plasma_energy_of_free_electrons_eV": 7.7, "least_unscreened_plasma_energy_over_polarisations_eV": 7.09, "polarisation_of_plasmon_and_onset": "across c", "lowest_plasmon_eV": 11.12, "interband_onset_eV": null, "reflectance_percent": {"450 nm": 61, "550 nm": 66, "633 nm": 67, "650 nm": 66}, "permittivity_at_633_nm": {"ε1": -12, "ε2": 21}, "interband_ε2": {"0.5 eV": 23, "0.75 eV": 12, "1 eV": 9.8, "1.25 eV": 17, "1.5 eV": 20, "2 eV": 19, "3 eV": 9.3, "5 eV": 5.6}, "plasmonic_quality_−ε1/ε2_at_633_nm": 0.57, "colour_CIELAB": {"L*": 85, "a*": 0, "b*": 4, "C*": 4}, "sunlight_absorbed_by_an_opaque_piece_percent": 28, "daylight_through_a_10_nm_film_percent": 25, "width_of_hyperbolic_range_eV": 0.0, "absorption_of_a_small_sphere_in_water_um2_per_um3": {"400 to 700 nm": 19, "700 to 1350 nm": 4.6}, "mean_interband_ε2_from_800_to_2500_nm": 15}, "ground_state": {"method": "r²SCAN", "program": "dft", "energy_above_hull_meV_per_atom": 94, "magnetic_order": "none"}, "notes_on_the_results": {"notes": ["The free electrons' plasma energy is 7.70 eV (8.0 across c and 7.1 along c). The plasmon is given for light polarised across c, where the crystal conducts best. With the transitions between bands, the lowest plasmon lies at 11.12 eV, where that polarisation's ε₁ rises through zero and ε₂, with the free electrons' part, is 1.8.", "Up to 8 eV, the mean ε₂ of the transitions between bands has a local peak of 20 at 1.6 eV. For light polarised across c, the ε₂ of the transitions between bands is already over 1 at 0.3 eV, the lowest energy that is looked at, so no onset is given. A clear window, in which it stays under 1 just above the plasmon, is looked for only where the plasmon lies under 5 eV.", "At 633 nm, depending on the polarisation, it reflects 69% across c and 62% along c, a contrast of 7 points.", "The absorption of a small sphere of it in water has no strong, clear peak between 0.5 and 5 eV, but rises to 89 μm² per μm³ by 5 eV. The sphere's plasmon needs ε₁ near −3.5 and a small ε₂.", "From 3.30 eV to 3.47 eV, ε₁ is negative for one polarisation and positive for another. But to count as hyperbolic it has to be larger in size than ε₂ in both, and no such range is 0.05 eV wide. Within that stretch it comes nearest at 3.40 eV, where ε is −7.6 + 8.1i across c and 0.88 + 9.2i along c."]}, "run_times": {"this_property": ["r²SCAN single point with independent-particle optics (4 atoms, 700 k-points, 175-point k-mesh for the optics, 62 bands, k·p interpolation between the k-points): 28 s on 4 vCPUs (AMD EPYC)."]}}